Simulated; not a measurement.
{"formula": "Nb5Al3B", "space_group": "P6_3/mcm", "property": "optical response and colour of a metal", "method": {"name": "r²SCAN", "program": "dft", "known_error": "In our tests on 21 metals, its reflectance near 633 nm missed the measured one by 4 percentage points in the median, but by 19 to 28 in copper, TiN and AuAl₂, and in an earlier test by 38 in VN."}, "notes": ["The spectrum is that of independent particles, without local fields or spin–orbit coupling. The free electrons' damping isn't calculated, but taken as 0.1 eV. The transitions between bands are smeared by 0.1 eV, and their lifetimes, which would smooth peaks and dips, are left out.", "A reflectance is a flat surface's at normal incidence, and the colour is that of its mirror reflection in daylight. They and ε are means over polarisations. The film is free-standing and has that mean ε, and the sunlight is AM1.5G. The sphere is far smaller than the wavelength, and a value for a range is a mean over photon energy.", "The lowest plasmon is taken as the first energy at which ε₁ rises through zero with an ε₂ under 2, or under 5 if that zero is sharp. The strongest peak of energy loss can lie far higher. Over 8 eV ε₁ often grazes zero, so the plasmon can be many eV wide, and another zero could have counted. Its energy hasn't been tested against measurement."], "structure": {"cell": {"a": 7.888, "c": 5.305}, "sites": [["Nb", "4d", "1/3", "2/3", 0], ["Nb", "6g", 0.2404, 0, 0.25], ["Al", "6g", 0.5972, 0, 0.25], ["B", "2b", 0, 0, 0]], "relaxed_in": "r²SCAN", "starting_structure": "a guess, made by putting other elements into another crystal's structure, and relaxing or resizing it with learned potentials"}, "values": {"unscreened_plasma_energy_of_free_electrons_eV": 2.89, "least_unscreened_plasma_energy_over_polarisations_eV": 2.63, "polarisation_of_plasmon_and_onset": "along c", "lowest_plasmon_eV": 18.82, "interband_onset_eV": null, "reflectance_percent": {"450 nm": 51, "550 nm": 57, "633 nm": 59, "650 nm": 59}, "permittivity_at_633_nm": {"ε1": -0.58, "ε2": 28}, "interband_ε2": {"0.5 eV": 66, "0.75 eV": 47, "1 eV": 35, "1.25 eV": 30, "1.5 eV": 31, "2 eV": 27, "3 eV": 14, "5 eV": 9.8}, "plasmonic_quality_−ε1/ε2_at_633_nm": 0.02, "colour_CIELAB": {"L*": 80, "a*": 0, "b*": 5, "C*": 5}, "sunlight_absorbed_by_an_opaque_piece_percent": 42, "daylight_through_a_10_nm_film_percent": 20, "width_of_hyperbolic_range_eV": 0.0, "absorption_of_a_small_sphere_in_water_um2_per_um3": {"400 to 700 nm": 14, "700 to 1350 nm": 4.2}, "mean_interband_ε2_from_800_to_2500_nm": 39}, "ground_state": {"method": "r²SCAN", "program": "dft", "energy_above_hull_meV_per_atom": 15, "magnetic_order": "none"}, "notes_on_the_results": {"notes": ["The free electrons' plasma energy is 2.89 eV (2.6 across c and 3.3 along c). The plasmon is given for light polarised along c, where the crystal conducts best. That polarisation's ε₁ first rises through zero at 0.87 eV, but with an ε₂ of 44 that is too damped to count as a plasmon. The lowest zero that is sharp, or has little loss, is the plasmon at 18.82 eV.", "For light polarised along c, the ε₂ of the transitions between bands is already over 1 at 0.3 eV, the lowest energy that is looked at, so no onset is given. A clear window, in which it stays under 1 just above the plasmon, is looked for only where the plasmon lies under 5 eV.", "At 633 nm, by axis, ε is 2.4 + 27i across c and −6.5 + 28i along c. Depending on the polarisation, it reflects 57% across c and 63% along c, a contrast of 6 points.", "The absorption of a small sphere of it in water has no strong, clear peak between 0.5 and 5 eV, but rises to 46 μm² per μm³ by 5 eV. The sphere's plasmon needs ε₁ near −3.5 and a small ε₂.", "From 2.52 eV to 3.77 eV, ε₁ is negative for one polarisation and positive for another, and that is the widest of several such stretches. But to count as hyperbolic it has to be larger in size than ε₂ in both, and no such range is 0.05 eV wide. Within that stretch it comes nearest at 3.15 eV, where ε is 1.9 + 13i across c and −1.7 + 13i along c."]}, "run_times": {"this_property": ["r²SCAN single point with independent-particle optics (18 atoms, 288 k-points, 214 bands, k·p interpolation between the k-points): 2.0 min on 4 vCPUs (AMD EPYC)."]}}